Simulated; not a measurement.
{"formula": "Fe2OsCl8", "space_group": "P-1", "property": "effective masses", "method": {"name": "r²SCAN+U+rVV10 without spin–orbit coupling or phonons, as the bare bands' conductivity masses, averaged over each edge's carriers at 300 K", "program": "The DFT code and BoltzTraP2 26.3.1"}, "notes": ["A carrier's mass is the harmonic mean over directions.", "The distance to the next band is the least at one k-point, among the states within 0.1 eV of the edge.", "Spin–orbit coupling on its heavy atoms can change the masses markedly.", "The moments are held in their order, which a real crystal may have lost at 300 K. Another order, even of nearly the same energy, can halve or double a heavy mass.", "Values are capped at 50 mₑ. A heavier mass is only rough, and the interpolation's noise can make it far too light.", "These masses can depend strongly on the U, and with the same U two codes differed by a quarter in one of our tests. Real carriers in such a crystal may hop as small polarons, which are left out.", "The remaining notes are on the crystal's structure and ground state.", "r²SCAN+U+rVV10 can choose the wrong magnetic order, or give one to a crystal that really has none."], "caution": "Some of these results are doubtful; see the notes after them.", "values": {"electron_mass_mₑ": 25, "electron_masses_by_direction_mₑ": {"at 6° from the normal to the bc plane": 9.5, "at 6° from b": "over 50", "normal to the ab plane": "over 50"}, "electron_mass_within_layers_mₑ": 18, "electron_density_of_states_mass_mₑ": 15, "effective_density_of_conduction_states_at_300_K_per_cm3": 1.4e+21, "distance_to_the_next_conduction_band_of_its_spin_eV": 0.28, "hole_mass_mₑ": 8.6, "hole_masses_by_direction_mₑ": {"at 3° from b": 3.9, "at 4° from a": 12, "normal to the ab plane": "over 50"}, "hole_mass_within_layers_mₑ": 13, "hole_density_of_states_mass_mₑ": 8.6, "effective_density_of_valence_states_at_300_K_per_cm3": 6.3e+20, "distance_to_the_next_valence_band_of_its_spin_eV": 0.14}, "structure": {"cell": {"a": 6.166, "b": 6.698, "c": 6.841, "alpha": 116.53, "beta": 91.05, "gamma": 90.45}, "sites": [["Fe", "2i", 0.4846, 0.7271, 0.725], ["Os", "1a", 0, 0, 0], ["Cl", "2i", 0.1579, 0.1169, 0.3415], ["Cl", "2i", 0.1633, 0.6506, 0.8833], ["Cl", "2i", 0.3165, 0.1176, 0.8881], ["Cl", "2i", 0.3617, 0.6336, 0.3699]], "relaxed_in": "r²SCAN+U+rVV10 (U = 2.5 eV on Fe)", "starting_structure": "a calculated one from the Alexandria database"}, "ground_state": {"method": "r²SCAN+U+rVV10", "program": "dft", "energy_above_hull_meV_per_atom": 25, "magnetic_order": "antiferromagnetic"}, "notes_on_the_results": {"notes": ["Electrons: 9.53 mₑ at 6° from the normal to the bc plane, 72 at 6° from b and 530 normal to the ab plane, with a harmonic mean of 24.8. Within the layers the mass runs from 9.59 mₑ at 2° from the normal to the bc plane to 200 at 2° from [011], with a harmonic mean of 18.3, or 16.1 with the heavier counted as 50. Their density-of-states mass, with all bands and valleys, is 14.6 mₑ. At the edge's own wavevector, the next band of its spin lies 0.36 eV higher. Among the states within 0.1 eV of the edge, that vertical distance falls to about 0.28 eV.", "Holes: 3.85 mₑ at 3° from b, 11.9 at 4° from a and 320 normal to the ab plane, with a harmonic mean of 8.65. Within the layers the mass runs from 11.5 mₑ at 22° from a to 14.6 at 18° from [111], with a harmonic mean of 12.9. Their density-of-states mass, with all bands and valleys, is 8.60 mₑ. At the edge's own wavevector, the next band of its spin lies 0.24 eV lower. Among the states within 0.1 eV of the edge, that vertical distance falls to about 0.14 eV.", "The gap of these bands, 0.49 eV, is well under HSE06's, 1.31, but HSE06 can overstate the gaps of such compounds, so either may be the nearer.", "The real crystal may be a metal, without these band edges.", "The magnetic cell is twice as large as the crystal's primitive cell. That folds the bands, so the next band can be the same one, brought from another wavevector.", "The remaining notes are on the crystal's structure and ground state.", "The crystal's relaxation began in space group C2/m with 11 atoms in the primitive cell, and didn't keep that symmetry.", "The crystal has moments on Os, which has no U, and in our tests on such compounds the gap in r²SCAN+U+rVV10 was typically a third of HSE06's.", "The ground state leaves out spin–orbit coupling, which is strong on Os, and can change or remove the moments, and with them the order and any gap.", "A further run with spin–orbit coupling ended with markedly other moments than the ground state's, which may or may not be the coupling's doing."], "on_the_method": {"known_error": "We have no test on magnets or on bands as narrow as its electrons' and holes', whose masses depend strongly on the functional and the U, and whose real carriers often hop as small polarons."}}, "run_times": {"this_property": ["r²SCAN+U+rVV10 single point with band energies, 5 runs (22 atoms, 90 k-points, spin-polarised): from 27 s (bands at 2 k-points) to 2.8 min (bands at 320 k-points) on 16 vCPUs (Intel Xeon), summing to 7.6 min.", "BoltzTraP2, band interpolation and Boltzmann transport (22 atoms, 10 bands, 320 irreducible k-points): 8 s on 4 vCPUs (AMD EPYC).", "Together these used 2.0 vCPU-hours."]}}